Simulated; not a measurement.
{"formula": "K3CeF8", "space_group": "Pm-3m", "property": "relaxed structure and formation energy", "method": {"name": "r²SCAN", "program": "dft", "known_error": "On oxides and halides in our tests, it missed measured formation enthalpies by 0.07 eV per atom and volumes by 1% on average. Its competing phases and elements may have used any of our builds. Put on one zero, their energies agreed within 0.13 meV per atom in nine of ten, but about one magnetic run in fifty ended in another state."}, "notes": ["A learned potential took the relaxation's first steps, and DFT finished it. No distortion of lower symmetry was looked for, except any that an order of spins or orbitals brings, so the crystal may be unstable against one.", "The hull is built from a list of measured and predicted phases of these elements, in the same method. Most of those were relaxed by a learned potential and then loosely by DFT, which in a few left the potential's cell as it was.", "The states at the Fermi level are averaged over about 0.1 eV.", "The formation energy is relative to bcc K, fcc Ce and F₂ molecules.", "Our list of phases has no other structure of this formula, so none was compared.", "r²SCAN leaves the 4f electron of trivalent Ce at the Fermi level, which can make an insulator a metal. A partly filled 4f shell has several states in r²SCAN, and a calculation can end in one that is up to 0.1 eV per atom above the lowest.", "Without a U, r²SCAN can turn an insulating oxide or halide with moments into a metal.", "r²SCAN can give a metal moments that are too large, or that the real one lacks, and can choose the wrong order."], "caution": "Some of these results are doubtful; see the notes after them.", "structure": {"cell": {"a": 5.944}, "sites": [["K", "3c", 0, 0.5, 0.5], ["Ce", "1a", 0, 0, 0], ["F", "8g", 0.2205, 0.2205, 0.2205]], "relaxed_in": "r²SCAN", "before_relaxation": {"source": "a calculated one from the Alexandria database", "space_group": "Pm-3m", "cell": {"a": 6.04}, "sites": [["K", "3c", 0, 0.5, 0.5], ["Ce", "1a", 0, 0, 0], ["F", "8g", 0.2188, 0.2188, 0.2188]]}}, "values": {"formation_energy_eV_per_atom": -3.19, "energy_above_hull_meV_per_atom": 58, "cohesive_energy_eV_per_atom": 4.32, "band_gap_eV": 0.0, "states_at_fermi_level_per_eV_per_atom": 0.81, "unenhanced_sommerfeld_coefficient_mJ_per_K2_per_mol_of_atoms": 1.9, "density_g_per_cm3": 3.24, "volume_Å3_per_atom": 17.5, "magnetic_order": "ferromagnetic", "kind_of_order_is_decided_in_this_method": false, "net_moment_μB_per_formula_unit": 1.0, "dimensions_of_bonding": 3, "is_polar": false, "nearest_neighbours_Å": {"Ce–F": 2.27, "K–F": 2.69}, "neighbours": {"K": "8 F at 2.69 Å [distorted KF₈ cube]", "Ce": "8 F at 2.27 Å [CeF₈ cube]", "F": "1 Ce at 2.27 Å and 3 K at 2.69 Å"}, "lowest_mixture_of_other_formulas": [{"formula": "K2CeF6", "space_group": "P-62m", "share_of_atoms": 0.75, "formation_energy_eV_per_atom": -3.648, "structure_is_from": "the Materials Project"}, {"formula": "KF2", "space_group": "I4/mmm", "share_of_atoms": 0.25, "formation_energy_eV_per_atom": -2.048, "structure_is_from": "our own calculations"}], "energy_above_that_mixture_meV_per_atom": 58}, "notes_on_the_results": {"notes": ["A rougher run with slight opposed spins ended close enough in energy to parallel spins that those may not be the lowest, so the kind of order isn't decided.", "Its Fermi level lies about 0.1 eV below a gap of about 3.0 eV, with 1 hole between them for every 12 atoms."]}, "run_times": {"relaxation_and_ground_state": ["The learned potential PET-MAD, first guess at the structure, which DFT may not use (12 atoms): 10 s on 4 vCPUs (Intel Xeon).", "r²SCAN single point, 11 runs: from 8 s (12 atoms, 5×5×5 k-mesh, light settings) to 48 s (24 atoms, 4×4×4 k-mesh, spin-polarised, light settings) on 4 vCPUs (Intel Xeon), summing to 4.0 min.", "r²SCAN relaxation (12 atoms, 256 k-points, spin-polarised, 6 steps): 14 s on 16 vCPUs (Intel Xeon).", "r²SCAN single point (12 atoms, 5×5×5 k-mesh, spin-polarised, light settings): 17 s on 4 vCPUs (Intel Xeon).", "r²SCAN single point with band energies, 3 runs (12 atoms, 500 k-points, spin-polarised): from 9 s to 18 s (both of those: bands at 17 k-points) on 16 vCPUs (Intel Xeon), summing to 44 s.", "Together these used 33 vCPU-minutes."]}}